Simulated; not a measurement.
{"formula": "RbC6HO4Cl2·2H2O", "space_group": "P2_1/c", "property": "refractive index and optical absorption", "method": {"name": "r²SCAN+rVV10 by independent particles, moved to HSE06's gap, without excitons, local fields, phonons or spin–orbit coupling", "program": "dft", "known_error": "In our tests on 54 crystals with direct gaps over 1.2 eV, it missed the refractive index measured below the gap by 3% on average, while Abbe numbers were about a quarter too high, and absorption near the edge was often only half the measured."}, "notes": ["Local fields, which are strong in a molecule or a molecular ion, would lower the index most along its bonds, and can halve the birefringence, though they hardly changed a carbonate's.", "The onsets share the error of HSE06's gap. In our tests on 150 semiconductors to which it gave 1 to 4 eV, HSE06 missed the measured gap by 0.3 eV on average, and was up to about 1 eV too narrow in ionic ones.", "Coordinates of k are in the reciprocal axes of the conventional cell.", "The remaining notes are on the crystal's structure and ground state.", "The gap in r²SCAN+rVV10 is typically 20 to 30% too narrow, by our tests."], "caution": "The crystal's structure or ground state is in some doubt; see the notes after the results.", "values": {"refractive_index_at_long_wavelengths": 1.89, "electronic_permittivity": 3.57, "refractive_index_at_589_nm": 2.35, "refractive_index_at_589_nm_by_polarisation": {"at 52° from c": 1.89, "at 26° from a": 2.35, "along b": 2.81}, "birefringence_at_long_wavelengths": 0.266, "birefringence_at_589_nm": 0.92, "abbe_number": null, "onset_of_direct_absorption_at_1_per_μm_eV": 2.02, "onset_above_band_gap_eV": 0.0, "onset_of_direct_absorption_at_10_per_μm_eV": 2.15, "direct_absorption_at_589_nm_per_μm": 4.9, "efficiency_of_an_ideal_solar_cell_0.5_μm_thick_by_direct_absorption_percent": 20.9}, "structure": {"cell": {"a": 9.117, "b": 6.693, "c": 17.188, "beta": 116.3}, "sites": [["Rb", "4e", 0.174, 0.04, 0.1434], ["H", "4e", 0.0608, 0.1271, 0.4418], ["H", "4e", 0.091, 0.6439, 0.0407], ["H", "4e", 0.2275, 0.5119, 0.1757], ["H", "4e", 0.3704, 0.0553, 0.7693], ["H", "4e", 0.5474, 0.5905, 0.8243], ["C", "4e", 0.2906, 0.6851, 0.4738], ["C", "4e", 0.2933, 0.7434, 0.8962], ["C", "4e", 0.4053, 0.2416, 0.9492], ["C", "4e", 0.4045, 0.1848, 0.5257], ["C", "4e", 0.4344, 0.6824, 0.8935], ["C", "4e", 0.4547, 0.6701, 0.5561], ["O", "4e", 0.0586, 0.6281, 0.0868], ["O", "4e", 0.1649, 0.6336, 0.4787], ["O", "4e", 0.2817, 0.1218, 0.5321], ["O", "4e", 0.3233, 0.0729, 0.7065], ["O", "4e", 0.4336, 0.6182, 0.8219], ["O", "4e", 0.4528, 0.595, 0.6219], ["Cl", "4e", 0.1115, 0.7374, 0.8026], ["Cl", "4e", 0.2217, 0.2381, 0.8568]], "relaxed_in": "r²SCAN+rVV10", "starting_structure": "a measured one from the Crystallography Open Database"}, "ground_state": {"method": "r²SCAN+rVV10", "program": "dft", "energy_above_hull_meV_per_atom": 229, "magnetic_order": "none"}, "notes_on_the_results": {"notes": ["Every transition is moved up by 0.73 eV, which makes the least direct gap 2.02 eV, as in HSE06. That is also its band gap, to within 0.02 eV.", "The transition across r²SCAN+rVV10's least direct gap, at a point near k = (0.24, 0, 0.09), is weak: its Kane energy 2|p|²/m is 0.04 eV, as a mean over polarisations. Several states lie at each end, and the Kane energy is summed over those at one end. The first transition at that point whose mean Kane energy is 1 eV or more lies 1.79 eV higher.", "Some polarisation reaches 1 per μm at 2.02 eV, and at 2.54 eV all of them do, a spread of 0.52 eV. The first polarisation lies along b and the last at 16° from a, 90° apart.", "Up to 9 eV, the mean ε₂, smoothed by 0.1 eV, has peaks of 1.7 at 2.2 eV, 3.9 at 3.7 eV, 3.7 at 5.9 eV and 1.7 at 8.9 eV.", "Light of 589 nm lies above the direct gap, so the index there is the real part of a complex one, which we haven't tested and which can change fast with the wavelength. The mean index doesn't rise from 656 nm to 486, where it is 2.11 and 1.75, so it has no Abbe number.", "The mean indices, the absorption, its onsets and the efficiency are from n and k averaged over the three principal polarisations, whose permittivities are the eigenvalues of the complex tensor. The electronic permittivity is the mean of those eigenvalues in the static limit, and so needn't be the mean index squared. At 589 nm the three polarisations have indices of 1.89, 2.35 and 2.81, and coefficients 4πk/λ of 0.53, 0.76 and 13 per μm. The onsets that are given for single polarisations are for linear ones, which needn't be these. Where the polarisations differ much, a real film or powder can be far from their mean, depending on its grains' size and orientation.", "Sunlight (AM1.5G) offers 14.3 mA/cm² above the band gap of 2.01 eV, of which a film 500 nm thick on a mirror, with no reflection at its front, absorbs 13.3. With only the radiative loss of a perfect absorber with that gap, a film's efficiency would be 20.9%.", "At photon energies where a polarisation has a negative ε₁ and an ε₂ under 0.05, it reflects light and hardly absorbs it, so its k counts as zero in the absorption, the onsets and the efficiency.", "The remaining notes are on the crystal's structure and ground state.", "Its volume ends 6% smaller than in the measured structure from which it began."]}, "run_times": {"this_property": ["HSE06 single point with band energies (80 atoms, 8 k-points, bands at 5 k-points): 43 s on 32 vCPUs (AMD EPYC).", "r²SCAN+rVV10 single point with independent-particle optics (80 atoms, 18 k-points, 389 bands, k·p interpolation between the k-points): 70 s on 16 vCPUs (AMD EPYC).", "r²SCAN+rVV10 single point with independent-particle optics (80 atoms, 18 k-points, 1 k-point for the optics, 98 empty bands): 54 s on 16 vCPUs (AMD EPYC).", "Together these used 56 vCPU-minutes."]}}